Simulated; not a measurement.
{"series": "Capture at the levels of Zr_Al–Zr_Al in α-Al₂O₃", "what_changes": "the charge", "about": "These values are gathered from the members' own records, and the series may have further members that aren't given here. A pair of members is compared in the methods that have both. The methods disagree on it if two put it in opposite orders, each by more than any stated margin, and it's otherwise too close to tell if one is within that margin. Signs are counted likewise. A percentage is null where the mean size is within the margin. Agreement between methods doesn't show that they're right.", "quantities": [{"quantity": "the level above the valence band, in eV", "methods_and_checks": ["DFT, in supercells of 120 to 224 sites, with the screened hybrid HSE06, r²SCAN with 1/ε∞ of exact exchange (DD-r²SCAN), the middle-range hybrid HISS and plain r²SCAN. Each has its own band edges and its own curves, along the line between the two charges' minima. A small v is a vacancy. HSE06's levels passed their lab check, missing 55 measured ones, mostly in Si, Ge and GaN, by 0.13 eV on average (10% of the gap), while HISS's and r²SCAN's failed it. HSE06's differences within a host missed by 0.14 eV, nearly their own mean size, its only three in oxides were about 0.4 eV too shallow, and no gate oxide or silicon nitride was checked."], "members": [{"member": "(+2/+1)", "note": "Its own record has further notes.", "HSE06": 4.92, "DD-r²SCAN": 5.96, "HISS": 5.58, "r²SCAN": 4.09}, {"member": "(+1/0)", "note": "Its own record has further notes.", "HSE06": 5.56, "DD-r²SCAN": 6.69, "HISS": 6.25, "r²SCAN": 4.79}, {"member": "(0/-1)", "note": "Its own record has further notes.", "HSE06": 6.56, "DD-r²SCAN": 7.66, "HISS": 7.31, "r²SCAN": 5.71}, {"member": "(-1/-2)", "HSE06": 7.72, "DD-r²SCAN": 8.95, "HISS": 8.53, "r²SCAN": 6.93}], "agreement": {"margin": 0.03, "all methods": {"on_each_member's_sign": {"agree": 4, "disagree": 0}, "on_each_pair's_order": {"agree": 6, "disagree": 0}}, "DD-r²SCAN against HSE06": {"on_each_member's_sign": {"agree": 4, "disagree": 0}, "on_each_pair's_order": {"agree": 6, "disagree": 0}, "mean_difference": 1.13, "mean_absolute_difference_as_percent_of_the_mean_size": 18.2, "mean_absolute_difference_in_changes_between_members_as_percent_of_their_mean_size": 6.4}, "HISS against HSE06": {"on_each_member's_sign": {"agree": 4, "disagree": 0}, "on_each_pair's_order": {"agree": 6, "disagree": 0}, "mean_difference": 0.728, "mean_absolute_difference_as_percent_of_the_mean_size": 11.8, "mean_absolute_difference_in_changes_between_members_as_percent_of_their_mean_size": 5.4}, "r²SCAN against HSE06": {"on_each_member's_sign": {"agree": 4, "disagree": 0}, "on_each_pair's_order": {"agree": 6, "disagree": 0}, "mean_difference": -0.81, "mean_absolute_difference_as_percent_of_the_mean_size": 13.1, "mean_absolute_difference_in_changes_between_members_as_percent_of_their_mean_size": 3.0}}}, {"quantity": "the mean of the two charges' relaxation energies, in eV", "methods_and_checks": ["DFT, in supercells of 120 to 224 sites, with the screened hybrid HSE06, r²SCAN with 1/ε∞ of exact exchange (DD-r²SCAN), the middle-range hybrid HISS and plain r²SCAN. Each has its own band edges and its own curves, along the line between the two charges' minima. A small v is a vacancy. These missed their lab check: 20 in HSE06, mostly in GaN, were too large by 0.17 eV on average (53% of their mean), as an offset and not a factor, though changes within a host were good to 28%."], "members": [{"member": "(+2/+1)", "note": "Its own record has further notes.", "HSE06": 1.5, "DD-r²SCAN": 1.61, "HISS": 1.59}, {"member": "(+1/0)", "note": "Its own record has further notes.", "HSE06": 1.09, "DD-r²SCAN": 1.13, "r²SCAN": 1.06}, {"member": "(0/-1)", "note": "Its own record has further notes.", "HSE06": 1.06, "DD-r²SCAN": 1.12, "HISS": 1.11, "r²SCAN": 1.05}, {"member": "(-1/-2)", "HSE06": 1.01, "DD-r²SCAN": 1.05, "HISS": 1.05, "r²SCAN": 0.99}]}, {"quantity": "the classical barrier to capturing an electron, in eV, where the level is in the gap and the curves give one under 2.5", "methods_and_checks": ["DFT, in supercells of 120 to 224 sites, with the screened hybrid HSE06, r²SCAN with 1/ε∞ of exact exchange (DD-r²SCAN), the middle-range hybrid HISS and plain r²SCAN. Each has its own band edges and its own curves, along the line between the two charges' minima. A small v is a vacancy. These missed their lab check: half of 16 in HSE06 were 0.12 to 2.3 eV where the measured activation energy is under 0.09, so a high one doesn't show that the real capture is slow."], "members": [{"member": "(+2/+1)", "note": "Its own record has further notes. HSE06's, DD-r²SCAN's, HISS's and r²SCAN's rest on an extended curve."}, {"member": "(+1/0)", "note": "Its own record has further notes."}, {"member": "(0/-1)", "note": "Its own record has further notes.", "HSE06": 0.06, "r²SCAN": 0.04}, {"member": "(-1/-2)", "HSE06": 0.09, "DD-r²SCAN": 0.01, "HISS": 0.0}]}]}